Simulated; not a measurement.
{"formula": "Na3Sb", "space_group": "P6_3/mmc", "property": "the gap in a hybrid made for molecules, with unscreened exchange at long range", "method": {"name": "a long-range corrected hybrid, starting from the crystal as relaxed in r²SCAN+rVV10", "program": "dft", "settings": {"hybrid": "LC-wPBE"}, "run_in": "LC-ωPBE", "as_run": ["The DFT code calculated the crystal as relaxed in r²SCAN+rVV10, with no atom moved, in LC-ωPBE, which has no exact exchange at short range and 100% at long range, on PBE."], "in_general": "CAM-B3LYP (Yanai et al., 2004) and LC-ωPBE (Vydrov and Scuseria, 2006) lack a crystal's screening. Spin–orbit coupling and zero-point motion are left out. Allowing for those, in our tests CAM-B3LYP's gaps were 1 to 3 eV too wide in semiconductors and main-group oxides, and LC-ωPBE's 4 to 5, reaching 5 and 7 with partly filled d shells. CAM-B3LYP was within about 1 eV in alkali halides and alkaline-earth fluorides. The DFT code gives the levels and the moments. Our own scripts find the band edges, taking levels between the k-mesh's points from a like hybrid of shorter range."}, "notes": ["The DFT code calculated the crystal as relaxed in r²SCAN+rVV10, with no atom moved, in LC-ωPBE, which has no exact exchange at short range and 100% at long range, on PBE."], "values": {"band_gap_by_LC-ωPBE_in_eV": 4.94}, "structure": {"cell": {"a": 5.305, "c": 9.436}, "sites": [["Na", "2b", 0, 0, 0.25], ["Na", "4f", "1/3", "2/3", 0.5832], ["Sb", "2c", "1/3", "2/3", 0.25]], "relaxed_in": "r²SCAN+rVV10", "starting_structure": "a measured one from the Crystallography Open Database"}, "notes_on_the_results": {"notes": ["Band gap (LC-ωPBE): 4.94 eV, direct, at Γ. r²SCAN+rVV10's own gap is 0.98 eV, and direct."]}, "run_times": {"this_calculation": ["LC-ωPBE single point (8 atoms, 75 k-points): 18 s on 16 vCPUs (Intel Xeon).", "The DFT code, double-range-separated hybrid single point with band energies (8 atoms, 75 k-points, bands at 3 k-points): 52 s on 16 vCPUs (AMD EPYC).", "Together these used 19 vCPU-minutes."]}}